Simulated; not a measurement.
{"formula": "LaY3Se4", "space_group": "Pm-3m", "property": "plasma frequency and Fermi velocity", "method": {"name": "r²SCAN+rVV10", "program": "The DFT code and BoltzTraP2 26.3.1", "known_error": "In our tests on 28 metals, its plasma frequencies missed the measured ones by 13% in the median and were mostly too high, most of all in the magnets Fe and FeSn, at 1.7 and 2.6 times the measured."}, "notes": ["BoltzTraP2 interpolated the bands from 280 irreducible k-points. The sums over the Fermi surface are at 300 K, without spin–orbit coupling. The plasma frequency is Drude's, unscreened. All electrons are taken to have one mean free path λ, which isn't calculated. Correlations that make electrons heavier are left out."], "structure": {"cell": {"a": 5.837}, "sites": [["La", "1a", 0, 0, 0], ["Y", "3c", 0, 0.5, 0.5], ["Se", "1b", 0.5, 0.5, 0.5], ["Se", "3d", 0.5, 0, 0]], "relaxed_in": "r²SCAN+rVV10", "starting_structure": "a calculated one from the Alexandria database"}, "values": {"plasma_frequency_eV": 5.88, "rms_fermi_velocity_1e5_m_per_s": 7.77, "resistivity_times_mean_free_path_1e-16_ohm_m2": 11.8}, "ground_state": {"method": "r²SCAN+rVV10", "program": "dft", "energy_above_hull_meV_per_atom": 42, "magnetic_order": "none"}, "notes_on_the_results": {"notes": ["On their own k-mesh, these sums have 0.54 states per eV and atom at the Fermi level.", "The remaining notes are on the crystal's structure and ground state.", "Another structure of this formula, one from Alexandria in space group P6_3/mmc, lies 34 meV per atom below the crystal."]}, "run_times": {"this_property": ["r²SCAN+rVV10 single point with band energies, 2 runs (8 atoms, 256 k-points): 10 s (bands at 28 k-points) and 18 s (bands at 56 k-points) on 4 vCPUs (Intel Xeon).", "r²SCAN+rVV10 single point with band energies, 5 runs (8 atoms, 256 k-points): from 8 s to 14 s (both of those: bands at 320 k-points) on 16 vCPUs, summing to 55 s.", "BoltzTraP2, band interpolation and Boltzmann transport, 4 runs (8 atoms, 6 bands): from 8 s (28 irreducible k-points) to 10 s (110 irreducible k-points) on 4 vCPUs (AMD EPYC), summing to 36 s.", "Together these used 19 vCPU-minutes."]}}